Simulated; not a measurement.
{"formula": "Li5Mn2Fe3O10", "space_group": "P-1", "property": "band gap", "method": {"name": "HSE06, without phonons or spin–orbit coupling", "program": "dft", "known_error": "In our tests on 44 magnetic insulators of 3d metals, HSE06 missed the measured gap, mostly an edge of absorption, by 0.7 eV on average, and was usually too wide."}, "notes": ["Whether the gap is direct is judged in the zone of the magnetic cell, which is twice as large as the crystal's primitive cell and folds its bands.", "Excitations within a partly filled d shell can absorb light far below this gap.", "The remaining notes are on the crystal's structure and ground state.", "r²SCAN+U can choose the wrong magnetic order, or give one to a crystal that really has none."], "values": {"band_gap_eV": 2.64, "gap_type": "indirect", "least_direct_gap_eV": 2.69, "sizes_of_the_largest_moments_within_atomic_spheres_μB": {"Fe": 4.02, "Mn": 3.22, "O": 0.23}}, "structure": {"cell": {"a": 5.042, "b": 5.233, "c": 7.746, "alpha": 105.82, "beta": 102.81, "gamma": 102.14}, "sites": [["Li", "1a", 0, 0, 0], ["Li", "2i", 0.1233, 0.2239, 0.7381], ["Li", "2i", 0.291, 0.5748, 0.0821], ["Mn", "2i", 0.4059, 0.8044, 0.8139], ["Fe", "1f", 0.5, 0, 0.5], ["Fe", "2i", 0.1908, 0.3899, 0.3879], ["O", "2i", 0.0603, 0.5971, 0.8371], ["O", "2i", 0.1707, 0.7806, 0.5624], ["O", "2i", 0.262, 0.0311, 0.2633], ["O", "2i", 0.3654, 0.1997, 0.9642], ["O", "2i", 0.4543, 0.3739, 0.6324]], "relaxed_in": "r²SCAN+U (U = 1.7 eV on Mn and 2.5 eV on Fe)", "starting_structure": "a calculated one from the Materials Project"}, "ground_state": {"method": "r²SCAN+U", "program": "dft", "energy_above_hull_meV_per_atom": 40, "band_gap_eV": 1.61, "magnetic_order": "antiferromagnetic"}, "run_times": {"this_property": ["HSE06 single point with band energies (40 atoms, 24 k-points, bands at 6 k-points, spin-polarised): 72 s on 16 vCPUs (AMD EPYC)."]}}